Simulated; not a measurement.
{"formula": "Gd2Mo2O7", "space_group": "I4_1/a", "property": "band gap and magnetic moments under pressure", "method": {"name": "r²SCAN+U (U = 2.7 eV on Mo), from cells of slightly less and more volume with the shape and atoms relaxed, at 0 K", "program": "dft", "known_error": "In our tests of r²SCAN on nine mostly stiff crystals without moments, the gap's dE/d ln V was on average 1.0 eV from the measured one and its dE/dP 7 meV per GPa, though a soft crystal's error per GPa can be many times that, and those tests say nothing of a magnet's slopes."}, "notes": ["The remaining notes are on the crystal's structure and ground state.", "The gap in r²SCAN+U may be too narrow, but a U on Mo or W can also open a gap in a crystal that is really a metal.", "r²SCAN+U can choose the wrong magnetic order, or give one to a crystal that really has none.", "With a U, an order of the d orbitals can distort a crystal far more than it really does."], "caution": "The crystal's structure or ground state is in some doubt; see the notes after the results.", "values": {"gap_slope_with_pressure_meV_per_GPa": -11.3, "gap_slope_with_log_volume_eV": 2.19, "least_direct_gap_slope_with_log_volume_eV": 1.35, "log_moment_slope_with_log_volume": 0.05, "hydrostatic_bulk_modulus_GPa": 194}, "measured": ["Measured on Gd2Mo2O7 (Fd-3m): bulk modulus 151.8 GPa (powder, 295 K, synchrotron XRD in a diamond anvil cell)."], "structure": {"origin_choice": 2, "cell": {"a": 7.346, "c": 10.361}, "sites": [["Gd", "8c", 0, 0, 0], ["Mo", "8d", 0, 0, 0.5], ["O", "4a", 0, 0.25, 0.125], ["O", "8e", 0, 0.25, 0.4153], ["O", "16f", 0.2086, 0.0366, 0.6328]], "relaxed_in": "r²SCAN+U (U = 2.7 eV on Mo)", "starting_structure": "a calculated one from the Materials Project"}, "ground_state": {"method": "r²SCAN+U", "program": "dft", "energy_above_hull_meV_per_atom": 0, "band_gap_eV": 0.81, "magnetic_order": "ferromagnetic"}, "notes_on_the_results": {"notes": ["With 2% less and more volume (steps of 0.02 in ln V), and the shape and atoms relaxed, in the same magnetic order, the pressure changes by +4.05 and −3.72 GPa, which is a bulk modulus of 194 GPa. Each 1% of volume changes a by 0.33% and c by 0.34%.", "The r²SCAN+U gap changes by −45 meV when squeezed and by +43 meV when stretched, so dE/d ln V is 2.19 eV and dE/dP is −11.3 meV per GPa.", "The least direct gap changes by −28 meV when squeezed and by +26 meV when stretched, so its dE/d ln V is 1.35 eV and its dE/dP is −6.9 meV per GPa.", "The integral of the spin density's size, which is 1.65 μB per atom, changes by −0.10% when squeezed and by +0.11% when stretched, so d ln m/d ln V is 0.05. The net moment doesn't change.", "The remaining notes are on the crystal's structure and ground state.", "The crystal's relaxation began in space group Fd-3m with 22 atoms in the primitive cell, and didn't keep that symmetry.", "One compound that might be among its lowest competing phases, Gd₄Mo₄O₁₁ (from the Materials Project, space group Pbam, with 76 atoms in its primitive cell), went uncalculated, so the energy above the hull may be too low."]}, "run_times": {"this_property": ["r²SCAN+U relaxation in a fixed cell, 5 runs (22 atoms, 5×5×5 k-mesh, spin-polarised): from 44 s (1 step) to 3.8 min (6 steps) on 16 vCPUs, summing to 9.1 min.", "r²SCAN+U single point with band energies, 3 runs (22 atoms, 5×5×5 k-mesh, spin-polarised): from 62 s to 63 s (both of those: bands at 17 k-points) on 16 vCPUs (AMD EPYC), summing to 3.1 min.", "Together these used 3.2 vCPU-hours."]}}